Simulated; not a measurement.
{"formula": "PtGe13Si17P", "space_group": "Pm", "property": "orbital make-up of the electronic states", "method": {"name": "r²SCAN, with Löwdin's projections of the states", "program": "our DFT code", "known_error": "In our tests on 61 crystals, our DFT code and VASP agreed within 0.05 eV on a centre and 1 point on a share nine times in ten, but another choice of orbitals often changes a share by 10 to 60% of itself, and typically moves a centre by 0.1 eV, or by 0.3 for an early metal's d and 0.7 for a metal's p."}, "notes": ["Our DFT code projects the states on free atoms' orbitals, made orthogonal by Löwdin's method, and our own script averages over energy, so counts and shares are approximate.", "A shell's centre is the mean energy of the middle 80% of its filled states, over all its element's atoms, and its marks are the means around their 10% and 90% points. Its count includes its share of the bonds, so a formally empty shell has one too.", "Energies are from the Fermi level, and states are counted down to −12 eV, or −17 for Ge 4s, Ge 4p, Si 3p and P 3p. A shell may have gaps between its marks, so its centre is a mean and needn't be a level. Weight in a distant band can pull a mark far out, and the centre too.", "Densities of states are of both spins, and are converged to about 5%, except beside narrow peaks and in dips. Those at the Fermi level are averaged over about 0.1 eV, so beside a steep edge they take in its tail.", "The rest of the states lies in shells that aren't named, such as most elements' outer s, or in no orbital, as between the atoms. Most metals' empty p shells aren't projected on, so their neighbours' counts and shares take in part of that weight.", "These states are calculated without spin–orbit coupling, which would split Pt 5d."], "structure": {"cell": {"a": 5.52, "b": 3.885, "c": 31.268, "beta": 91.26}, "sites": [["Pt", "1a", -0.0013, 0, -0.0005], ["Ge", "1a", 0.0447, 0, 0.7551], ["Ge", "1a", -0.008, 0, 0.2545], ["Ge", "1a", 0.0248, 0, 0.5063], ["Ge", "1a", 0.2324, 0, 0.1894], ["Ge", "1a", 0.2643, 0, 0.4413], ["Ge", "1a", 0.3014, 0, 0.8198], ["Ge", "1a", 0.2954, 0, 0.6915], ["Ge", "1b", 0.4614, 0.5, 0.0659], ["Ge", "1b", 0.4899, 0.5, 0.3188], ["Ge", "1b", 0.5645, 0.5, 0.8186], ["Ge", "1b", 0.5543, 0.5, 0.9435], ["Ge", "1b", 0.7301, 0.5, 0.2539], ["Ge", "1b", 0.7616, 0.5, 0.5062], ["Si", "1a", -0.0018, 0, 0.3795], ["Si", "1a", 0.0311, 0, 0.6295], ["Si", "1a", 0.0595, 0, 0.8828], ["Si", "1a", 0.2032, 0, 0.0653], ["Si", "1a", 0.2385, 0, 0.3184], ["Si", "1a", 0.2794, 0, 0.5693], ["Si", "1a", 0.9667, 0, 0.1273], ["Si", "1b", 0.5233, 0.5, 0.5696], ["Si", "1b", 0.4837, 0.5, 0.1901], ["Si", "1b", 0.5161, 0.5, 0.442], ["Si", "1b", 0.5482, 0.5, 0.6921], ["Si", "1b", 0.7231, 0.5, 0.1292], ["Si", "1b", 0.794, 0.5, 0.7544], ["Si", "1b", 0.7559, 0.5, 0.3807], ["Si", "1b", 0.7866, 0.5, 0.6303], ["Si", "1b", 0.7712, 0.5, 0.0126], ["Si", "1b", 0.8157, 0.5, 0.8823], ["P", "1a", 0.2887, 0, 0.9439]], "relaxed_in": "r²SCAN", "starting_structure": "a calculated one from the Open Quantum Materials Database"}, "values": {"filled_shells": {"Pt 5d": {"electrons_per_atom": 9.0, "centre_eV": -4.06, "lower_mark_eV": -5.9, "upper_mark_eV": -1.9}, "Ge 4s": {"electrons_per_atom": 1.3, "centre_eV": -9.49, "lower_mark_eV": -12.2, "upper_mark_eV": -5.1}, "Ge 4p": {"electrons_per_atom": 2.7, "centre_eV": -3.91, "lower_mark_eV": -9.2, "upper_mark_eV": -1.5}, "Si 3p": {"electrons_per_atom": 2.7, "centre_eV": -4.08, "lower_mark_eV": -9.1, "upper_mark_eV": -1.6}, "P 3p": {"electrons_per_atom": 3.6, "centre_eV": -4.39, "lower_mark_eV": -8.3, "upper_mark_eV": -1.3}}, "states_at_the_fermi_level_per_eV_per_atom": 0.065, "mean_states_per_eV_per_atom_in_ranges_from_the_fermi_level": {"−1.5 to 0 eV": 0.19, "−0.3 to 0 eV": 0.063, "0 to 0.3 eV": 0.065, "0 to 1.5 eV": 0.17}, "shares_at_the_fermi_level_percent": {"Si 3p": 38, "Ge 4p": 21, "Pt 5d": 12, "P 3p": 8, "Ge 4s": 4, "the rest": 17}, "states_at_the_fermi_level_per_eV_per_atom_of_its_element": {"Pt 5d": 0.24, "Ge 4s": 0.007, "Ge 4p": 0.034, "Si 3p": 0.046, "P 3p": 0.16}}, "ground_state": {"method": "r²SCAN", "program": "our DFT code", "energy_above_hull_meV_per_atom": 50, "magnetic_order": "none"}, "notes_on_the_results": {"notes": ["Within 1.5 eV of the Fermi level the density of states, per eV and atom and averaged over about 0.1 eV, is highest (0.43) at the lower end of that range. Within 1.5 eV of the Fermi level it is lowest (0.060) at −0.20 eV."]}, "run_times": {"this_property": ["Our DFT code, r²SCAN single point with density of states (32 atoms, 189 k-points, 612-point k-mesh for the density of states): 13 min on 16 vCPUs (Intel Xeon)."]}}